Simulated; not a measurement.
{"formula": "K2AuTlO", "space_group": "P2_1/m", "property": "electric field gradients and quadrupole couplings", "method": {"name": "r²SCAN+rVV10", "program": "dft", "known_error": "These runs use's own PAW data, which differ from the ground state's."}, "notes": ["The gradients are for atoms at rest. Vzz is the tensor's principal value of largest size. A coupling is the size of eQVzz/h, for the isotope's tabulated quadrupole moment Q (Stone, IAEA, INDC(NDS)-0833, 2021). A site's number counts its element's sites in the structure's order.", "Spin–orbit coupling is left out, which can move the gradients at and beside Au and Tl. In our tests it moved some heavy elements' by next to nothing, and Bi's in Bi₂Se₃ by over half.", "We haven't compared a gradient at Tl with measurement, so the known error doesn't cover it.", "The remaining notes are on the crystal's structure and ground state.", "Without spin–orbit coupling, a narrow gap in r²SCAN+rVV10 of a compound of Sb, Te, Hg or Tl can be too wide as well as too narrow."], "structure": {"cell": {"a": 8.119, "b": 4.126, "c": 8.432, "beta": 102.51}, "sites": [["K", "2e", 0.1311, 0.25, 0.4208], ["K", "2e", 0.2145, 0.25, 0.8648], ["Au", "2e", 0.6785, 0.25, 0.813], ["Tl", "2e", 0.5439, 0.25, 0.3619], ["O", "2e", 0.8073, 0.25, 0.3486]], "relaxed_in": "r²SCAN+rVV10", "starting_structure": "a calculated one from the Alexandria database"}, "values": {"sites": {"K1": {"Vzz_1e21_V_per_m2": -1.49, "asymmetry": 0.39, "isotope": "39K", "quadrupole_coupling_size_MHz": 2.17, "highest_NQR_line_MHz": 1.11}, "K2": {"Vzz_1e21_V_per_m2": 4.0, "asymmetry": 0.2, "isotope": "39K", "quadrupole_coupling_size_MHz": 5.84, "highest_NQR_line_MHz": 2.94}, "Au": {"Vzz_1e21_V_per_m2": 12.2, "asymmetry": 0.08, "Vzz_axis": "at 84° to its shortest bond (to Tl)", "isotope": "197Au", "quadrupole_coupling_size_MHz": 162, "highest_NQR_line_MHz": 80.9}, "Tl": {"Vzz_1e21_V_per_m2": -57.3, "asymmetry": 0.15}, "O": {"Vzz_1e21_V_per_m2": 5.01, "asymmetry": 0.1, "isotope": "17O", "quadrupole_coupling_size_MHz": 3.1, "highest_NQR_line_MHz": 0.929}}}, "ground_state": {"method": "r²SCAN+rVV10", "program": "dft", "energy_above_hull_meV_per_atom": 112, "magnetic_order": "none"}, "notes_on_the_results": {"notes": ["By Löwdin's projections in the DFT code, Au's d orbitals hold 9.86 electrons, and dxy + dx²−y² − (dxz + dyz)/2 − dz² is −0.04, with z along the axis of Vzz. These counts move charge from anions to cations, so they compare only between sites with like neighbours, and to about 0.03 electron. A positive imbalance makes Vzz more positive, but uneven p orbitals, which aren't counted, often outweigh it.", "The gradient at Au is less sure than the known error says. Those of linear gold(I) were 11 to 38% too small, and those of square-planar gold(III) up to 1.9 mm/s off, most of all where the measured one is near zero."]}, "run_times": {"this_property": ["r²SCAN+rVV10 single point with electric field gradients (10 atoms, 150 k-points): 51 s on 4 vCPUs (Intel Xeon).", "r²SCAN+rVV10 single point (10 atoms, 150 k-points): 14 s on 16 vCPUs (Intel Xeon).", "Together these used 7.1 vCPU-minutes."]}}